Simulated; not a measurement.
{"formula": "YAgIn", "space_group": "Pnma", "property": "optical response and colour of a metal", "method": {"name": "r²SCAN", "program": "dft", "known_error": "In our tests on 21 metals, its reflectance near 633 nm missed the measured one by 4 percentage points in the median, but by 19 to 28 in copper, TiN and AuAl₂, and in an earlier test by 38 in VN."}, "notes": ["The spectrum is that of independent particles, without local fields or spin–orbit coupling. The free electrons' damping isn't calculated, but taken as 0.1 eV. The transitions between bands are smeared by 0.1 eV, and their lifetimes, which would smooth peaks and dips, are left out.", "A reflectance is a flat surface's at normal incidence, and the colour is that of its mirror reflection in daylight. They and ε are means over polarisations. The film is free-standing and has that mean ε, and the sunlight is AM1.5G. The sphere is far smaller than the wavelength, and a value for a range is a mean over photon energy.", "r²SCAN puts the filled d bands of Ag too high, so any transitions from them begin too low, in a true metal by some tenths of an eV.", "The lowest plasmon is taken as the first energy at which ε₁ rises through zero with an ε₂ under 2, or under 5 if that zero is sharp. The strongest peak of energy loss can lie far higher. Over 8 eV ε₁ often grazes zero, so the plasmon can be many eV wide, and another zero could have counted. Its energy hasn't been tested against measurement."], "values": {"unscreened_plasma_energy_of_free_electrons_eV": 3.77, "least_unscreened_plasma_energy_over_polarisations_eV": 3.36, "polarisation_of_plasmon_and_onset": "along b", "lowest_plasmon_eV": 11.75, "interband_onset_eV": null, "reflectance_percent": {"450 nm": 39, "550 nm": 44, "633 nm": 50, "650 nm": 52}, "permittivity_at_633_nm": {"ε1": -3.2, "ε2": 10}, "interband_ε2": {"0.5 eV": 37, "0.75 eV": 39, "1 eV": 41, "1.25 eV": 26, "1.5 eV": 17, "2 eV": 9.9, "3 eV": 9.3, "5 eV": 7.8}, "plasmonic_quality_−ε1/ε2_at_633_nm": 0.31, "colour_CIELAB": {"L*": 72, "a*": 4, "b*": 5, "C*": 6}, "sunlight_absorbed_by_an_opaque_piece_percent": 44, "daylight_through_a_10_nm_film_percent": 41, "width_of_hyperbolic_range_eV": 0.0, "absorption_of_a_small_sphere_in_water_um2_per_um3": {"400 to 700 nm": 23, "700 to 1350 nm": 6.8}, "mean_interband_ε2_from_800_to_2500_nm": 32}, "structure": {"cell": {"a": 7.284, "b": 4.75, "c": 8.17}, "sites": [["Y", "4c", 0.0053, 0.25, 0.2194], ["Ag", "4c", 0.2899, 0.25, 0.9164], ["In", "4c", 0.2073, 0.25, 0.5858]], "relaxed_in": "r²SCAN", "starting_structure": "a calculated one from the Alexandria database"}, "ground_state": {"method": "r²SCAN", "program": "dft", "energy_above_hull_meV_per_atom": 14, "magnetic_order": "none"}, "notes_on_the_results": {"notes": ["The free electrons' plasma energy is 3.77 eV (3.9 along a, 4.0 along b and 3.4 along c). The plasmon is given for light polarised along b, where the crystal conducts best. That polarisation's ε₁ first rises through zero at 1.91 eV, but with an ε₂ of 7.7 that is too damped to count as a plasmon. The lowest zero that is sharp, or has little loss, is the plasmon at 11.75 eV.", "For light polarised along b, the ε₂ of the transitions between bands is already over 1 at 0.3 eV, the lowest energy that is looked at, so no onset is given. A clear window, in which it stays under 1 just above the plasmon, is looked for only where the plasmon lies under 5 eV.", "At 633 nm, by axis, ε is −7.0 + 10i along a, 1.2 + 7.9i along b and −3.9 + 13i along c. Depending on the polarisation, it reflects 60% along a, 35% along b and 53% along c, a contrast of 25 points.", "The absorption of a small sphere of it in water has no strong, clear peak between 0.5 and 5 eV, but rises to 59 μm² per μm³ by 5 eV. The sphere's plasmon needs ε₁ near −3.5 and a small ε₂.", "From 1.91 eV to 2.85 eV, ε₁ is negative for one polarisation and positive for another, and that is the widest of several such stretches. But to count as hyperbolic it has to be larger in size than ε₂ in both, and no such range is 0.05 eV wide. Within that stretch it comes nearest at 2.08 eV, where ε is −4.7 + 9.4i along a, 2.6 + 9.4i along b and −2.5 + 12i along c.", "The remaining notes are on the crystal's structure and ground state.", "The crystal lies 14 meV per atom above another structure of this formula, one built by analogy with a form of YAuIn, in space group P-62m."]}, "run_times": {"this_property": ["r²SCAN single point with independent-particle optics (12 atoms, 224 k-points, 112-point k-mesh for the optics, 187 bands, k·p interpolation between the k-points): 3.6 min on 4 vCPUs (Intel Xeon)."]}}